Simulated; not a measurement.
{"formula": "Zn4V2O9", "space_group": "P2_1", "property": "point defect", "of": {"defect": "Li on Zn's site", "site": ["Zn", "2a", 0.2607, 0.3816, 0.7376]}, "method": {"name": "r²SCAN supercell at one k-point, searched from several starting structures in PBEsol, corrected for its size, and set against HSE06's band edges", "program": "VASP 6.6.1, with our DFT code for the band edges and the permittivity, and pydefect 0.10.1 for the correction", "known_error": "Twenty-four acceptors' levels were 0.26 eV from measured ones on average, and mostly too deep, and localised holes were up to 0.8 eV too deep; formation energies were 0.5 eV off for Schottky and Frenkel pairs, nearly all in halides, and a like calculation of neutral oxygen vacancies was 0.8 eV off."}, "notes": ["The remaining notes are on the crystal's structure and ground state.", "In our tests on thirteen oxides of pentavalent V, the gap in r²SCAN was from 13% narrower than the measured one to 30% wider, and more often wider."], "caution": "Some of these results are doubtful; see the notes after them.", "structure": {"cell": {"a": 9.668, "b": 8.135, "c": 10.326, "beta": 117.27}, "sites": [["Zn", "2a", 0.0635, 0, 0.2366], ["Zn", "2a", 0.0664, 0.3882, 0.2273], ["Zn", "2a", 0.1936, 0.7517, 0.0823], ["Zn", "2a", 0.2518, 0.0068, 0.7402], ["Zn", "2a", 0.2607, 0.3816, 0.7376], ["Zn", "2a", 0.285, 0.7031, 0.3885], ["Zn", "2a", 0.3976, 0.4536, 0.2069], ["Zn", "2a", 0.4403, 0.0301, 0.2824], ["V", "2a", 0.0425, 0.7037, 0.5565], ["V", "2a", 0.144, 0.1748, 0.0035], ["V", "2a", 0.3598, 0.1894, 0.5202], ["V", "2a", 0.4678, 0.6776, 0.9696], ["O", "2a", 0.0115, 0.1824, 0.0794], ["O", "2a", 0.0581, 0.878, 0.6616], ["O", "2a", 0.0796, 0.5307, 0.6683], ["O", "2a", 0.0716, 0.3144, 0.8707], ["O", "2a", 0.131, 0.1964, 0.6013], ["O", "2a", 0.1377, 0.9768, 0.9455], ["O", "2a", 0.1848, 0.718, 0.5096], ["O", "2a", 0.1863, 0.1892, 0.3658], ["O", "2a", 0.2214, 0.5411, 0.2342], ["O", "2a", 0.2591, 0.8911, 0.2555], ["O", "2a", 0.3205, 0.2277, 0.1486], ["O", "2a", 0.3456, 0.195, 0.8852], ["O", "2a", 0.3461, 0.6294, 0.0454], ["O", "2a", 0.3825, 0.3713, 0.6076], ["O", "2a", 0.3972, 0.0253, 0.6404], ["O", "2a", 0.4154, 0.8555, 0.878], ["O", "2a", 0.4482, 0.5263, 0.8454], ["O", "2a", 0.4987, 0.1765, 0.4597]], "relaxed_in": "r²SCAN", "starting_structure": "a measured one from the Crystallography Open Database"}, "values": {"host_band_gap_eV": 3.99, "stable_charges": [1, 0, -1], "transition_levels": [{"charges": "+1/0", "above_valence_band_eV": null, "below_conduction_band_eV": null}, {"charges": "0/-1", "above_valence_band_eV": 0.86, "below_conduction_band_eV": 3.14, "kind": "hole localised at the defect"}], "formation_energy_with_fermi_level_at_valence_band_top_eV": {"+1": 1.61, "0": 1.92, "-1": 2.77}, "formation_energy_with_fermi_level_in_mid_gap_eV": 0.78, "growth_for_these_energies": {"favours_the_defect": "most", "chemical_potentials_from_elements_at_0_K_eV": {"Li": -3.38, "Zn": -2.17}, "in_equilibrium_with": ["the phases into which the crystal would decompose, in its place", "O₂ gas at 1000 K and 1 bar", "solid LiZnVO₄ from the Materials Project"]}, "unpaired_electrons": {"+1": 0, "0": 1, "-1": 0}, "capture_of_a_carrier": {"charge_before": 0, "captures": "electron", "zero_phonon_line_eV": 3.14, "relaxation_energy_eV": 1.0, "mean_phonon_energy_meV": 42, "huang_rhys_factor": 24.0, "classical_barrier_to_nonradiative_capture_eV": 1.14, "emission_peak_if_radiative_eV": 2.14, "emission_width_at_300_K_eV": 0.59}}, "ground_state": {"method": "r²SCAN", "program": "our DFT code", "energy_above_hull_meV_per_atom": 8, "magnetic_order": "none"}, "notes_on_the_results": {"notes": ["Charges from +1 to −1 were calculated, in a supercell of 120 atoms whose images lie 10.4 Å apart. There, at one mean-value k-point, away from Γ, VASP relaxed ten defect structures with PBEsol, and then, with r²SCAN, the best at each charge that the defect held. A relaxation stops, often at its first step in the second functional, once it is predicted to gain under 4 meV more in the first or 8 meV in the second, and that gain is counted. One that runs out of steps may have up to 50 meV left. The size correction (after Kumagai and Oba) uses a static permittivity of 10.6 to 14.1 by axis. Of three sites it is on the one that is lowest at a charge of −1, by 0.04 and 0.28 eV in PBEsol. Its other charges were started only there, and on another site its levels may differ. Of the eight sites that Zn has, only three were calculated.", "Aligned by the mean electrostatic potential, HSE06's valence-band top lies 0.80 eV below r²SCAN's, and its conduction-band bottom 0.51 eV above r²SCAN's, whose gap is 2.68 eV with the supercell's settings. Unless it is said below, a deep level stays put while those edges move, so its depth changes by that edge's shift.", "The level (+1/0) isn't settled, since if the localised hole comes out too deep, it comes out too near the valence band. The crossing (+1/−1) doesn't depend on that, and lies 0.58 eV above the valence-band top. At the level (0/−1) the hole is localised on a single O (one with 4 Zn neighbours). Its energy is taken from the orbital that it empties, in the distorted cell with that orbital filled, since r²SCAN would spread it out, and moves with the valence-band top from r²SCAN to HSE06.", "At a charge of −1, it has 5 O at 1.99 to 2.28 Å, where Zn had 5 O at 1.98 to 2.16 Å. At a charge of +1, it has 4 O at 1.89 to 2.11 Å, where Zn had 5 O at 1.98 to 2.16 Å (of which 1 O is now 2.49 Å away), and lies 0.4 Å off the site, and one O atom has moved 1.2 Å off its site. At a charge of 0 the defect has the localised hole. 79% of its orbital is on one O. The O's 4 bonds to Zn, of 1.93 to 2.23 Å, lengthen by between 0.03 and 0.71 Å. The O moves 0.43 Å relative to those neighbours.", "These energies put the crystal 8 meV per atom above its competing phases of other formulas, which is within the functional's error, so it is taken as level with them, which narrows the chemical potentials' range or fixes them.", "At a charge of 0 the defect can capture an electron from the conduction-band bottom, which frees 3.14 eV. The atoms then move, by 4.8 amu^½ Å in mass-weighted distance, and give 1.00 eV to phonons, so the emission peaks at 2.14 eV. Of that relaxation, 0.27 eV is the correction for the cell's size, mostly for the ions' polarisation beyond it. The motion and its forces are only those within the cell. By the forces that set off that motion, the phonons' mean energy is 42 meV, and so the Huang–Rhys factor is 24. That makes the band 0.48 eV wide at half its height in the cold, and 0.59 eV at 300 K. The two states' parabolas cross 1.1 eV up, which is the classical barrier to capture without light. Any error in HSE06's gap passes into these energies. Stiff modes rule the phonons' mean energy, so the Huang–Rhys factor is a lower bound. The electron is taken from its band's edge, though by this method it first traps itself in this crystal, by 0.64 eV, which would lower the zero-phonon line by as much. In our tests in GaN, this method's emission peaks were 0.15 to 0.9 eV too low.", "By this method a hole also traps itself in the perfect crystal, by 0.64 eV, so no more than the rest of its depth binds it to the defect.", "These numbers aren't settled, and are only for information. Counted from the valence-band top, the runs put the level (+1/0) at 0.31 eV.", "O₂ is taken as no richer than at 1000 K and 1 bar, and all else is at 0 K. With the Fermi level less than 1.22 eV below the conduction-band bottom its energy is below zero, so it would form until it had pushed the Fermi level back.", "The charge 0 is stable by only 0.27 eV, which is within this method's error, so it may not be stable at all. This Li has no valence electron left to give once the defect's charge is −1, so at +1 the further holes are on the host's atoms, some of which may have formed a new bond. Only the nearest neighbours are listed, so longer bonds may be left out. In such a compound of V, HSE06's gap may be too wide as well as too narrow, and the levels' depths err with it. The edges' error also passes into the formation energies of charged states, and of those with a shallow or localised carrier."]}, "run_times": {"this_property": ["Our DFT code, r²SCAN single point (60 atoms, 16 k-points): 45 s on 4 vCPUs (Intel Xeon 6975P-C).", "Our DFT code, HSE06 single point with band energies (60 atoms, 20 k-points, bands at 2 k-points): 34 min on 32 vCPUs (AMD EPYC).", "Our DFT code, r²SCAN single point with band energies (60 atoms, 30 k-points, bands at 4 k-points): 80 s on 4 vCPUs (AMD EPYC 9R45).", "Our DFT code, r²SCAN DFPT Γ-point phonons, permittivity and Born charges with their ground state (60 atoms, 24 k-points, further k-points of its own for the field's response): 14 min on 16 vCPUs (AMD EPYC).", "pydefect, finite-size charge corrections, 17 runs: 2 to 5 s each on 4 vCPUs, summing to 55 s.", "Its runs, timed or not, include those on the perfect crystal, and any on an element, but not those behind its hull of competing phases."]}}